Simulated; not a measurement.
{"formula": "Y5Rh", "space_group": "C2/m", "property": "magnetic moments under pressure", "method": {"name": "r²SCAN, from cells of slightly less and more volume with the shape and atoms relaxed, at 0 K", "program": "dft", "known_error": "In our tests of r²SCAN on three strongly magnetic metals, the net moment's fall with pressure was within 12% of the measured one in two of them, but three times too small in YFe₂, and in 29 crystals whose d ln m/d ln V was 1 or more, another meta-GGA found no magnetic order in half, and typically differed by a factor of two in the rest."}, "notes": ["The remaining notes are on the crystal's structure and ground state.", "r²SCAN can give a metal moments that are too large, or that the real one lacks, and can choose the wrong order."], "structure": {"cell": {"a": 12.206, "b": 3.623, "c": 8.493, "beta": 111.86}, "sites": [["Y", "2a", 0, 0, 0], ["Y", "4i", 0.3306, 0, 0.2074], ["Y", "4i", 0.3718, 0, 0.6213], ["Rh", "2c", 0, 0, 0.5]], "relaxed_in": "r²SCAN", "starting_structure": "a calculated one from the Alexandria database"}, "values": {"log_moment_slope_with_log_volume": 5.48, "hydrostatic_bulk_modulus_GPa": 46.4}, "ground_state": {"method": "r²SCAN", "program": "dft", "energy_above_hull_meV_per_atom": 86, "magnetic_order": "antiferromagnetic"}, "notes_on_the_results": {"notes": ["With 2% less and more volume (steps of 0.02 in ln V), and the shape and atoms relaxed, in the same magnetic order, the pressure changes by +0.96 and −0.90 GPa, which is a bulk modulus of 46.4 GPa. Each 1% of volume changes a by 0.34%, b by 0.19% and c by 0.45%, and the angles too.", "The integral of the spin density's size, which is 0.33 μB per atom, changes by −11.14% when squeezed and by +10.78% when stretched, so d ln m/d ln V is 5.48."]}, "run_times": {"this_property": ["r²SCAN relaxation in a fixed cell, 7 runs (12 atoms, 270 k-points, spin-polarised): from 96 s (1 step) to 2.8 min (4 steps) on 16 vCPUs (Intel Xeon), summing to 14 min."]}}